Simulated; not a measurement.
{"formula": "Ba5SiBi2", "space_group": "Pnma", "property": "refractive index and optical absorption", "method": {"name": "r²SCAN+rVV10 by independent particles, moved to HSE06's gap, without excitons, local fields, phonons or spin–orbit coupling", "program": "dft", "known_error": "In our tests on 54 crystals with direct gaps over 1.2 eV, it missed the refractive index measured below the gap by 3% on average, while Abbe numbers were about a quarter too high, and absorption near the edge was often only half the measured."}, "notes": ["If p, d or f levels of Bi form a band edge, spin–orbit coupling mixes them, which can brighten a weak or forbidden transition, though not one that parity forbids, and can shrink the spread between polarisations.", "The onsets share the error of HSE06's gap. In our tests on 56 compounds of Tl, Pb or Bi, HSE06 without spin–orbit coupling missed the measured gap by 0.5 eV on average, and was usually too wide.", "Coordinates of k are in the reciprocal axes of the conventional cell.", "The remaining notes are on the crystal's structure and ground state.", "Without spin–orbit coupling, the gap in r²SCAN+rVV10 of a compound of Pb, Bi or Po can be far wider than the real one, as it is in PbTe and Bi₂Te₃.", "With spin–orbit coupling a gap in r²SCAN+rVV10 is usually too narrow, so it needn't be nearer the real one than the gap without."], "caution": "Some of these results are doubtful; see the notes after them.", "values": {"refractive_index_at_long_wavelengths": 3.59, "electronic_permittivity": 12.9, "refractive_index_at_589_nm": 3.33, "refractive_index_at_589_nm_by_polarisation": {"along a": 3.73, "along b": 3.1, "along c": 3.14}, "birefringence_at_long_wavelengths": 0.18, "birefringence_at_589_nm": 0.63, "abbe_number": null, "onset_of_direct_absorption_at_1_per_μm_eV": 0.93, "onset_above_band_gap_eV": 0.07, "onset_of_direct_absorption_at_10_per_μm_eV": 1.27, "direct_absorption_at_589_nm_per_μm": 42, "efficiency_of_an_ideal_solar_cell_0.5_μm_thick_by_direct_absorption_percent": 26.9}, "structure": {"cell": {"a": 14.158, "b": 10.517, "c": 8.969}, "sites": [["Ba", "4c", 0, 0.25, 0.0594], ["Ba", "4c", 0.2002, 0.25, 0.6472], ["Ba", "4c", 0.2846, 0.25, 0.1695], ["Ba", "8d", 0.074, 0.5264, 0.3195], ["Si", "4c", 0.0112, 0.25, 0.4405], ["Bi", "8d", 0.1684, 0.006, 0.9367]], "relaxed_in": "r²SCAN+rVV10", "starting_structure": "a guess, made by putting other elements into another crystal's structure, and relaxing or resizing it with learned potentials"}, "ground_state": {"method": "r²SCAN+rVV10", "program": "dft", "energy_above_hull_meV_per_atom": 0, "magnetic_order": "none"}, "notes_on_the_results": {"notes": ["Every transition is moved up by 0.12 eV, which makes the least direct gap 0.90 eV, as in HSE06. The band gap in HSE06 is 0.86 eV, and without phonons nothing is absorbed between the two.", "The transition across r²SCAN+rVV10's least direct gap, at a point near k = (0, 0, 0.09), is weak: its Kane energy 2|p|²/m is 0.28 eV, as a mean over polarisations (0.65 along a, 0.00 along b and 0.20 along c). That is summed over the 2 transitions within about 0.03 eV of the lowest. The first transition at that point whose mean Kane energy is 1 eV or more lies 0.53 eV higher.", "Some polarisation reaches 1 per μm at 0.90 eV, and at 0.99 eV all of them do, a spread of 0.09 eV. By axis, it is first reached at 0.90 eV along a, 0.93 eV along b and 0.99 eV along c.", "Up to 8 eV, the mean ε₂, smoothed by 0.1 eV, has a peak of 13 at 1.6 eV.", "Light of 589 nm lies above the direct gap, so the index there is the real part of a complex one, which we haven't tested and which can change fast with the wavelength. The mean index doesn't rise from 656 nm to 486, where it is 3.66 and 2.74, so it has no Abbe number.", "Sunlight (AM1.5G) offers 52.1 mA/cm² above the band gap of 0.86 eV, of which a film 500 nm thick on a mirror, with no reflection at its front, absorbs 50.5. With only the radiative loss of a perfect absorber with that gap, a film's efficiency would be 26.9%.", "Spin–orbit coupling, which is left out, narrows the least direct gap by 0.31 eV, and may move the onsets by as much. A solar cell's efficiency could be far from this one.", "The remaining notes are on the crystal's structure and ground state.", "The ground state's band edges weren't searched for again with spin–orbit coupling, so its gap with that may be too wide."]}, "run_times": {"this_property": ["HSE06 single point with band energies (32 atoms, 4 k-points, bands at 8 k-points): 48 s on 32 vCPUs (AMD EPYC).", "r²SCAN+rVV10 single point with independent-particle optics (32 atoms, 24 k-points, 12-point k-mesh for the optics, 488 bands, k·p interpolation between the k-points): 2.2 min on 16 vCPUs (AMD EPYC).", "r²SCAN+rVV10 single point with independent-particle optics (32 atoms, 24 k-points, 1 k-point for the optics, 157 empty bands): 76 s on 16 vCPUs (AMD EPYC).", "Together these used 82 vCPU-minutes."]}}